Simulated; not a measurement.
{"material": "A free film of polar orthorhombic (Pca2₁) ZrO2 with (001) faces, 6 layers of cations thick, in a 1×2 cell, at its crystal's own lattice, with 2 × (OH⁻ added on the polarisation's positive face and H⁺ added on its negative one) in the cell, doped with 1 × (2 Dy for Zr and 1 O vacancy) in the cell", "series": ["A free film of polar orthorhombic (Pca2₁) ZrO2 with (001) faces, 6 layers of cations thick, in a 1×2 cell, at its crystal's own lattice, with 2 × (OH⁻ added on the polarisation's positive face and H⁺ added on its negative one) in the cell, doped with 1 × (a dopant's neutral group) in the cell. What changes is the dopant.", "A free film of a compound in the phase polar orthorhombic (Pca2₁) with (001) faces, 6 layers of cations thick, in a 1×2 cell, at its crystal's own lattice, with 2 × (OH⁻ added on the polarisation's positive face and H⁺ added on its negative one) in the cell, doped with 1 × (2 Dy for the host's cation and 1 O vacancy) in the cell. What changes is the compound.", "A free film of ZrO2, 6 layers of cations thick, with 4 in each, at its crystal's own lattice, doped with 1 × (2 Dy for Zr and 1 O vacancy) in the cell. What changes is the phase and its face."], "method": "Plane-wave PAW DFT in VASP 6.6.1, with static nuclei and a 600 eV cutoff, on a neutral periodic film of Zr22Dy2O49H4 with 14 Å of vacuum and a dipole correction. It was cut from the crystal's r²SCAN+rVV10 structure (indexed on a cell of 5.273, 5.062 and 5.085 Å at 90.0°, 90.0° and 90.0°), with a face of 5.062 × 10.546 Å at 90.0°. The 4f shell of Dy is held in the core. Energies are on a 2×1 k-mesh that is shifted off Γ. Levels are on a 2×1 one with Γ, which can miss a band's edge, and so are HSE06's energies, as differences from r²SCAN+rVV10's. One-shot HSE06 is HSE06's energy and levels on r²SCAN+rVV10's orbitals, without self-consistency. There is no vibrational energy, substrate or electrode. The cell has 24 cation sites, 4 in each layer, so the dopants aren't dilute. At each depth the learned potential PET-MAD, with an electrostatic term of ours, searched their sites and surroundings, from the undoped film's r²SCAN+rVV10 structure. The dopants stay in the named layers of cations, or for an anion beside them, and anything that only balances their charge may lie about a layer further. The middle is only 2 layers under a face's, so it isn't the bulk. It is both central layers, which dopants may share, so the sign of the vacuum's step there can depend on which the search took. The faces' water and hydroxyls start as in the undoped film. Their protons may move, and their O may be replaced or taken, but they weren't otherwise searched again. A vacancy is the undoped film's site that ends empty, so one at an adsorbed water's or hydroxyl's place means that this has filled the vacancy in the lattice. r²SCAN+rVV10 relaxed the lowest few, with every atom free and steps from PET-MAD, and the other functionals' values are single points on the lowest that keeps the phase, or failing that the lowest. For the solution energy the undoped film takes up 2 cations of bixbyite Dy2O3 and gives off 2 cations of monoclinic ZrO2. By our own mark, a doped film keeps its phase if the bonds of the half of its cations that lie furthest from the dopants are, as vectors, within 0.16 Å of the undoped film's on average.", "known_errors": ["r²SCAN+rVV10's segregation energies, against 4 estimated from annealed surfaces (Y in ZrO2 and Al2O3, Ca in MgO and Mg in Al2O3): 143% off on average (our mark is 50%), and 3 are too large in size; 4 of 4 have the right sign. This missed our marks. Their trends across dopants, and the solution energies, are unchecked.", "The crystals' ionisation energies in HSE06, one-shot or self-consistent, against 9 from photoemission on oxides and GaN: 7% off on average (our mark is 10%), and 3 are too large in size; the changes between them are 71% off (mark 50%), and 24 of 27 go the right way. This missed our marks.", "A search with twice the effort, from another seed, found a lower form, by over 0.05 eV a cell, in 3 of 35 of the dopants' depths that keep their phase. The largest gain was 1.05 eV a cell, or 70% of their mean solution energy.", "With hydrogen on the faces, the levels depend on which of several nearly tied arrangements is lowest. In 33 of our first 94 watered films with several forms, those within 0.1 eV of each other differed by over 0.5 eV in the vacuum's step, and by up to 1.9 eV, or 30% of an ionisation energy.", "In PBEsol, Quantum ESPRESSO's energies for each area differ from VASP's by 1.1% on average, in 82 of our bare films.", "On average over the 319 of our bare ZrO2 films that had both, one-shot HSE06 differs from self-consistent HSE06 by 0.2% in the energy for each area, +0.05 eV (+0.6%) in the ionisation energy and +0.12 eV (+2.4%) in the gap.", "A dopant's own empty level may be further off. One-shot gaps are wider than self-consistent ones by 10% in TiO2, 32% in CeO2, and within 5% of them in our other compounds that had both.", "A doped film often has several nearly tied forms, and which is lowest can change the vacuum's step by 1 eV, or as much as its whole size."], "doubts": ["Some of these results are doubtful; see the notes after them."], "thickness_at_the_crystal's_density_nm": 1.53, "the_polarisation's_positive_face": "bottom", "segregation_energy_eV_per_Dy": {"about": "The film's energy with the dopants there, over that with them in its middle.", "in the top layer": {"r²SCAN+rVV10": -0.277, "r²SCAN": -0.2, "PBEsol": -0.218, "LDA": -0.355, "one-shot HSE06": -0.189, "methods_agree_on_the_sign": "yes"}, "in the bottom layer": {"r²SCAN+rVV10": -0.137, "r²SCAN": -0.113, "PBEsol": -0.066, "LDA": -0.068, "one-shot HSE06": -0.077, "methods_agree_on_the_sign": "yes"}}, "about_the_edges": "Against the vacuum beside each face. The film's own edges are its last filled and first empty levels, wherever in the film they lie.", "the_undoped_film's_own_edges_eV": {"r²SCAN+rVV10": {"top": {"ionisation_energy": 5.89, "electron_affinity": 1.75}, "bottom": {"ionisation_energy": 6.8, "electron_affinity": 2.66}, "gap": 4.14}, "one-shot HSE06": {"top": {"ionisation_energy": 6.64, "electron_affinity": 1.3}, "bottom": {"ionisation_energy": 7.55, "electron_affinity": 2.22}, "gap": 5.34}}, "about_the_sites": "Coordinations are Hoppe's effective ones, with their weighted bond lengths, and charges are Bader's. A vacancy's place is the undoped film's O site that is left over when the others are paired with the doped film's anions. Those often move so that two or more sites share the vacancy, and another of them, a few Å away, could then as well have been given.", "with_the_dopants": {"in the top layer": {"search": "PET-MAD relaxed 1325 starts, of which 0 left the phase, and r²SCAN+rVV10 relaxed 4. Of PET-MAD's starts, 19 came from the forms that like dopants or hosts take. The others ended +0.07, +0.16 and +0.19 eV from this one.", "r²SCAN+rVV10_change_in_the_bonds_far_from_them_A": 0.01, "that_change_in_each_layer_from_the_top_A": [0.73, 0.23, 0.06, 0.02, 0.01, 0.01], "solution_energy_eV_per_Dy": {"r²SCAN+rVV10": -0.355, "r²SCAN": -0.302, "PBEsol": -0.368, "LDA": -0.51, "one-shot HSE06": -0.343, "methods_agree_on_the_sign": "yes"}, "change_from_the_undoped_film_in_the_top's_vacuum_over_the_bottom's_eV": {"r²SCAN+rVV10": 0.18, "r²SCAN": 0.17, "PBEsol": 0.19, "LDA": 0.22}, "the_film's_own_edges_eV": {"r²SCAN+rVV10": {"top": {"ionisation_energy": 5.9, "electron_affinity": 1.92}, "bottom": {"ionisation_energy": 6.65, "electron_affinity": 2.67}, "gap": 3.98}, "one-shot HSE06": {"top": {"ionisation_energy": 6.68, "electron_affinity": 1.63}, "bottom": {"ionisation_energy": 7.42, "electron_affinity": 2.37}, "gap": 5.05}}, "r²SCAN+rVV10_sites": [{"what": "Dy", "depth_under_the_top_layer_A": -0.16, "coordination": 5.8, "bond_A": 2.264, "bader_charge_e": 2.12}, {"what": "Dy", "depth_under_the_top_layer_A": -0.06, "distances_to_those_before_A": [5.24], "coordination": 4.9, "bond_A": 2.204, "bader_charge_e": 2.11}, {"what": "O vacancy", "depth_under_the_top_layer_A": -1.33, "distances_to_those_before_A": [4.3, 1.94]}]}, "in the middle": {"search": "PET-MAD relaxed 1054 starts, of which 271 left the phase, and r²SCAN+rVV10 relaxed 7. Of PET-MAD's starts, 14 came from the forms that like dopants or hosts take. The others ended -0.36 (out of the phase), +0.15, +0.23, +0.35 (out of the phase), +0.49 and +0.50 eV from this one.", "r²SCAN+rVV10_change_in_the_bonds_far_from_them_A": 0.15, "that_change_in_each_layer_from_the_top_A": [0.49, 0.52, 0.34, 0.17, 0.05, 0.03], "solution_energy_eV_per_Dy": {"r²SCAN+rVV10": -0.078, "r²SCAN": -0.103, "PBEsol": -0.15, "LDA": -0.155, "one-shot HSE06": -0.153, "methods_agree_on_the_sign": "yes"}, "change_from_the_undoped_film_in_the_top's_vacuum_over_the_bottom's_eV": {"r²SCAN+rVV10": 1.4, "r²SCAN": 1.4, "PBEsol": 1.33, "LDA": 1.35}, "the_film's_own_edges_eV": {"r²SCAN+rVV10": {"top": {"ionisation_energy": 7.06, "electron_affinity": 3.07}, "bottom": {"ionisation_energy": 6.56, "electron_affinity": 2.57}, "gap": 3.99}, "one-shot HSE06": {"top": {"ionisation_energy": 7.82, "electron_affinity": 2.62}, "bottom": {"ionisation_energy": 7.32, "electron_affinity": 2.13}, "gap": 5.19}}, "r²SCAN+rVV10_sites": [{"what": "Dy", "depth_under_the_top_layer_A": 5.12, "coordination": 5.9, "bond_A": 2.249, "bader_charge_e": 2.09}, {"what": "Dy", "depth_under_the_top_layer_A": 5.08, "distances_to_those_before_A": [3.43], "coordination": 5.7, "bond_A": 2.243, "bader_charge_e": 2.1}, {"what": "O vacancy", "depth_under_the_top_layer_A": 3.48, "distances_to_those_before_A": [3.19, 1.97]}]}, "in the bottom layer": {"search": "PET-MAD relaxed 1505 starts, of which 1 left the phase, and r²SCAN+rVV10 relaxed 3. Of PET-MAD's starts, 18 came from the forms that like dopants or hosts take. The others ended +0.00 and +0.01 eV from this one.", "r²SCAN+rVV10_change_in_the_bonds_far_from_them_A": 0.02, "that_change_in_each_layer_from_the_top_A": [0.01, 0.02, 0.03, 0.09, 0.27, 0.74], "solution_energy_eV_per_Dy": {"r²SCAN+rVV10": -0.215, "r²SCAN": -0.216, "PBEsol": -0.216, "LDA": -0.223, "one-shot HSE06": -0.23, "methods_agree_on_the_sign": "yes"}, "change_from_the_undoped_film_in_the_top's_vacuum_over_the_bottom's_eV": {"r²SCAN+rVV10": -0.25, "r²SCAN": -0.25, "PBEsol": -0.2, "LDA": -0.19}, "the_film's_own_edges_eV": {"r²SCAN+rVV10": {"top": {"ionisation_energy": 5.52, "electron_affinity": 1.7}, "bottom": {"ionisation_energy": 6.69, "electron_affinity": 2.87}, "gap": 3.82}, "one-shot HSE06": {"top": {"ionisation_energy": 6.28, "electron_affinity": 1.31}, "bottom": {"ionisation_energy": 7.45, "electron_affinity": 2.47}, "gap": 4.98}}, "r²SCAN+rVV10_sites": [{"what": "Dy", "depth_under_the_top_layer_A": 12.56, "coordination": 5.7, "bond_A": 2.267, "bader_charge_e": 2.12}, {"what": "Dy", "depth_under_the_top_layer_A": 12.77, "distances_to_those_before_A": [3.7], "coordination": 5.9, "bond_A": 2.307, "bader_charge_e": 2.15}, {"what": "O vacancy", "depth_under_the_top_layer_A": 13.98, "distances_to_those_before_A": [2.49, 4.4]}]}}, "r²SCAN+rVV10_structure_with_the_dopants_in_the_top_layer": {"cell_A": [[5.062, 0.0, 0.0], [0.0, 10.546, 0.0], [0.0, 0.0, 30.5]], "fractional_positions": {"H": "0.5079 0.9216 0.7708; 0.6493 0.1957 0.7618; 0.6727 0.4453 0.2426; 0.2926 0.1744 0.2292", "O": "0.5525 0.1259 0.7490; 0.5467 0.8728 0.7449; 0.5521 0.4125 0.7403; 0.8857 0.6762 0.6853; 0.0648 0.9289 0.6804; 0.9152 0.1730 0.6794; 0.0761 0.4234 0.6766; 0.4507 0.1053 0.6587; 0.4381 0.6056 0.6585; 0.5415 0.8635 0.6577; 0.5421 0.3568 0.6544; 0.9105 0.5522 0.5977; 0.0699 0.8006 0.5974; 0.9187 0.0497 0.5950; 0.0680 0.3016 0.5938; 0.4538 0.1194 0.5754; 0.4531 0.6205 0.5752; 0.5328 0.8695 0.5749; 0.5345 0.3690 0.5738; 0.0731 0.4263 0.5137; 0.9159 0.1732 0.5126; 0.0707 0.9227 0.5125; 0.9211 0.6737 0.5125; 0.4514 0.1043 0.4922; 0.5361 0.3559 0.4919; 0.4561 0.6069 0.4916; 0.5371 0.8553 0.4911; 0.0724 0.3014 0.4332; 0.9141 0.0491 0.4305; 0.9102 0.5493 0.4303; 0.0842 0.7973 0.4302; 0.5279 0.3709 0.4099; 0.4471 0.1174 0.4097; 0.4537 0.6203 0.4070; 0.5465 0.8689 0.4062; 0.8853 0.1888 0.3547; 0.0784 0.9257 0.3519; 0.0668 0.4317 0.3505; 0.9223 0.6775 0.3504; 0.4204 0.1154 0.3278; 0.5197 0.3575 0.3275; 0.5369 0.8641 0.3200; 0.4572 0.6100 0.3197; 0.8580 0.0463 0.2841; 0.0435 0.2966 0.2723; 0.1056 0.8111 0.2675; 0.9120 0.5611 0.2649; 0.5230 0.3862 0.2438; 0.4137 0.1133 0.2418", "Dy": "0.2972 0.2614 0.7037; 0.2675 0.7582 0.7002", "Zr": "0.7188 0.0082 0.6969; 0.7275 0.4938 0.6923; 0.7243 0.7232 0.6180; 0.7351 0.2197 0.6166; 0.2620 0.9738 0.6165; 0.2603 0.4702 0.6153; 0.7244 0.5031 0.5336; 0.2646 0.7538 0.5333; 0.7259 0.0028 0.5330; 0.2640 0.2528 0.5329; 0.2566 0.4741 0.4516; 0.7245 0.2190 0.4506; 0.7355 0.7225 0.4500; 0.2605 0.9700 0.4496; 0.2475 0.2547 0.3706; 0.7078 0.5005 0.3679; 0.2867 0.7583 0.3659; 0.7241 0.0121 0.3649; 0.7927 0.7250 0.2916; 0.2199 0.9850 0.2875; 0.2213 0.4587 0.2866; 0.6893 0.2234 0.2849"}}, "notes_on_the_results": {"doubts": ["The film with the dopants in the middle is only metastable. Another, in which the bonds far from them change by 0.38 Å, lies 0.36 eV a cell lower in r²SCAN+rVV10. No barrier towards the lower film was calculated, so this one may only rest on a shoulder on the way there.", "With the host's own atoms put back, the film with the dopants in the bottom layer relaxes in PET-MAD to 1.15 eV over the undoped film, so its values probably include a lasting rearrangement of the host or its protons.", "With the dopants in the middle, the bonds of a face's layer change by 0.49 Å, though the film passes our mark, so the values that count from it include that rearrangement.", "The undoped film may have such a lower form too, whether or not its own record has found one, so this doesn't show that the dopants cause it."]}, "run_times": ["a crystal's r²SCAN+rVV10 relaxation in VASP, with steps from PET-MAD, 2 runs (12 atoms): 274 to 1,361 s each on 16 vCPUs (AMD EPYC).", "a search of the faces with the learned potential PET-MAD, 4 runs (36 to 78 atoms): 276 to 700 s each on 16 vCPUs (AMD EPYC, Intel Xeon).", "a film's r²SCAN+rVV10 relaxation in VASP, with steps from PET-MAD, 19 runs (77 to 78 atoms): 571 to 2,367 s each on 16 vCPUs (AMD EPYC, Intel Xeon).", "a search of the dopants' sites with the learned potential PET-MAD, 16 runs (77 atoms): 393 to 2,037 s each on 32 vCPUs (AMD EPYC, Intel Xeon).", "a search of the dopants' sites with the learned potential PET-MAD, 10 runs (77 atoms): 36 to 152 s each on 8 vCPUs (AMD EPYC, Intel Xeon).", "a film's single points in VASP, in r²SCAN+rVV10, r²SCAN, PBEsol and the LDA, with Bader's charges by critic2, 4 runs (77 to 78 atoms): 1,916 to 3,666 s each on 16 vCPUs (AMD EPYC, Intel Xeon).", "a film's one-shot HSE06 single point in VASP, after one in r²SCAN+rVV10, 4 runs (77 to 78 atoms): 661 to 919 s each on 32 vCPUs (AMD EPYC, Intel Xeon).", "a crystal's single points in VASP, in r²SCAN+rVV10, r²SCAN, PBEsol and the LDA, with Bader's charges by critic2 (24 atoms): 511 s on 8 vCPUs (AMD EPYC).", "a crystal's one-shot HSE06 single point in VASP, after one in r²SCAN+rVV10, 2 runs (24 to 40 atoms): 177 to 562 s each on 16 vCPUs (AMD EPYC).", "a crystal's r²SCAN+rVV10 relaxation in VASP, with steps from PET-MAD (40 atoms): 1,267 s on 32 vCPUs (AMD EPYC).", "a crystal's single points in VASP, in r²SCAN+rVV10, r²SCAN, PBEsol and the LDA, with Bader's charges by critic2 (40 atoms): 959 s on 32 vCPUs (AMD EPYC).", "a crystal's single points in VASP, in r²SCAN+rVV10, r²SCAN, PBEsol and the LDA, with Bader's charges by critic2 (12 atoms): 179 s on 16 vCPUs (AMD EPYC).", "a crystal's one-shot HSE06 single point in VASP, after one in r²SCAN+rVV10 (12 atoms): 197 s on 8 vCPUs (AMD EPYC)."]}